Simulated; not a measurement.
{"reaction": "GeH3(CF3) → GeH2(CF3) + H", "what": "Loss of H from (trifluoromethyl)germane as a radical, in the gas", "ligands": {"CF3": "trifluoromethyl"}, "about": "Each species is calculated as one uncharged molecule in vacuum, in its lowest form found, whatever its form in a real solid, liquid or vapour. Molecules are chosen to fill series, and some have never been made.", "series": ["Loss of H from MH3(CF3) as a radical, in the gas", "Loss of X from Ge(CF3)X3 as a radical, in the gas", "Loss of H from GeH3Z as a radical, in the gas"], "method": {"program": "The DFT code, in Gaussian basis sets, with all electrons and scalar relativity (X2C).", "structures": "Shapes, conformers and spins were searched with the learned potential OrbMol-v2. The lowest few of each spin were then relaxed in PBE0-D3(BJ), which also gave the harmonic vibrations. That used x2c-TZVPPall on C and H, and the energies' basis on other atoms.", "energies": "Single points on those structures, each with a search for lower electronic states, in x2c-TZVPPall (quadruple zeta from K on) with added diffuse functions, and with no counterpoise correction. Open shells are unrestricted, and so is a singlet where that lowers it. Each species has the spin that is lowest in ωB97M-V, which is the main method. ωB97M(2) is a double hybrid.", "CCSD(T)": "On restricted Hartree–Fock orbitals, in x2c-TZVPPall, plus MP2's change on going to x2c-QZVPPall with added diffuse functions. Hf to Hg instead have cc-pwCVTZ-PP and cc-pwCVQZ-PP, with core potentials. The valence is correlated, with any shells just under it, and the rest is frozen. It isn't extrapolated to a complete basis.", "thermal_terms": "An ideal gas at 1 bar, of rigid rotors with PBE0-D3(BJ)'s unscaled harmonic vibrations. The entropy of modes under about 100 cm⁻¹ is damped by Grimme's formula. Only one conformer counts, so entropies and free energies of floppy molecules are rough. All the methods share these terms, and the spin–orbit shift.", "charges_and_bond_orders": "Intrinsic charges and spin populations come from the DFT code's own form of intrinsic atomic orbitals, and bond orders are Wiberg–Mayer indices in similar orbitals.", "spin_orbit_coupling": "Only degenerate radicals' first-order lowering is counted, from their PBE0 orbitals, or for a free atom from the DFT code's built-in PBE atom."}, "check_against_measurements": "On 36 measured main-group bond enthalpies (nearly all to H, halogens or alkyls, and none of them to Ga or In), ωB97M-V is off by a mean of 10 kJ/mol (3.1%), and passes the marks that were set beforehand. Its changes between like molecules are 18% off, and 40 of the 40 clear ones have the right sign. The other methods' mean errors are PBE0-D3(BJ) 4.7% on 39, r²SCAN-D4 5.4% on 39, ωB97M(2) 3.3%, CCSD(T) 3.3% on 38. Cases that the two ωB97M functionals were probably fitted to don't count for those.", "check_of_the_search": "Of 139 random reactions that were searched again, with 2.5 times the effort and other random starts, 0 of 263 species and 2 of 32 saddles came out over 4 kJ/mol lower. The largest fall in a barrier was 41 kJ/mol (13%). The reaction enthalpies moved by a mean of 0.1 kJ/mol (0.04%). That leaves out 1 whose repeat hadn't ended.", "products_less_reactants": {"enthalpy_at_298_K_kJ_per_mol": {"ωB97M-V": 354.5, "PBE0-D3(BJ)": 344.6, "r²SCAN-D4": 346.3, "ωB97M(2)": 360.2, "CCSD(T)": 361.4}, "agreement": "The 5 values agree on its sign. They span 17 kJ/mol, or 5% of ωB97M-V's.", "its_parts_kJ_per_mol": {"ωB97M-V electronic energy": 372.9, "spin–orbit shift": 0.0, "PBE0-D3(BJ) zero-point energy": -24.2, "heating to 298 K": 5.8}, "PBE0-D3(BJ)_entropy_at_298_K_J_per_mol_K": 128, "ωB97M-V_Gibbs_energy_at_1_bar_kJ_per_mol": {"298 K": 316, "500 K": 290, "700 K": 263}, "D3(BJ)_dispersion's_part_of_PBE0's_value_kJ_per_mol": 1.2}, "the_broken_bond_in_PBE0-D3(BJ)": {"ligand": "H", "distances_Å": {"Ge–H": 1.521}, "bond_order": 0.97, "relaxed_force_constant_N_per_m": 279, "ligand's_intrinsic_charge_e": -0.07, "ligand's_Bader_charge_e": -0.32, "electronic_energy_to_part_the_unrelaxed_fragments_kJ_per_mol": 363, "their_relaxation_afterwards_kJ_per_mol": {"the rest": 0, "the ligand": 0}}, "ceilings_on_the_rate": {"method": "A rough ceiling, as no path was searched: the equilibrium constant, times the rate at which the two products would rejoin if every collision of hard spheres 5 Å across did so, and at most kT/h. A barrier to rejoining, a change of spin or the need to line up makes the real rate lower, perhaps by powers of ten. It's the forward rate alone, in the high-pressure limit, so a small molecule at a reactor's pressure can be far slower, and a surface far faster. The rates aren't checked against measurements, and an error of 10 kJ/mol changes one 8-fold at 300 °C. The methods share their entropies, whose error can be tenfold too, and isn't in the spread.", "200 °C": {"log10_of_the_rate_per_s": {"ωB97M-V": -21.8, "PBE0-D3(BJ)": -20.7, "r²SCAN-D4": -20.9, "ωB97M(2)": -22.4, "CCSD(T)": -22.6}, "spread_across_methods_in_powers_of_ten": 1.8, "in_ωB97M-V": {"set_by": "the products' parting", "ΔH_kJ_per_mol": 357, "log10_of_the_prefactor_of_exp(−ΔH/RT)_per_s": 17.6}}, "300 °C": {"log10_of_the_rate_per_s": {"ωB97M-V": -15.0, "PBE0-D3(BJ)": -14.1, "r²SCAN-D4": -14.2, "ωB97M(2)": -15.5, "CCSD(T)": -15.6}, "spread_across_methods_in_powers_of_ten": 1.5, "in_ωB97M-V": {"set_by": "the products' parting", "ΔH_kJ_per_mol": 358, "log10_of_the_prefactor_of_exp(−ΔH/RT)_per_s": 17.6}}, "400 °C": {"log10_of_the_rate_per_s": {"ωB97M-V": -10.2, "PBE0-D3(BJ)": -9.4, "r²SCAN-D4": -9.5, "ωB97M(2)": -10.6, "CCSD(T)": -10.7}, "spread_across_methods_in_powers_of_ten": 1.3, "in_ωB97M-V": {"set_by": "the products' parting", "ΔH_kJ_per_mol": 359, "log10_of_the_prefactor_of_exp(−ΔH/RT)_per_s": 17.7}}}, "species": [{"species": "GeH3(CF3)", "name": "(trifluoromethyl)germane", "formula": "CH3F3Ge", "spin": "singlet", "starts_relaxed": {"by the learned potential": 16, "by DFT, until clearly higher": 3}, "in_PBE0-D3(BJ)": {"bonds_to_the_centre": [{"ligand": "H", "count": 3, "distances_Å": {"Ge–H": 1.521}, "bond_order": 0.97, "relaxed_force_constant_N_per_m": 279, "ligand's_intrinsic_charge_e": -0.07}, {"ligand": "CF3", "count": 1, "distances_Å": {"Ge–C": 2.0}, "bond_order": 0.85, "relaxed_force_constant_N_per_m": 236, "ligand's_intrinsic_charge_e": -0.25}], "angles_degrees": {"C–Ge–H": [107], "H–Ge–H": [112]}, "centre's_charge_e": {"intrinsic": 0.45, "Bader": 1.43}, "dipole_moment_D": 2.22, "highest_filled_level_eV": -9.38, "orbital_gap_eV": 9.04, "zero_point_energy_kJ_per_mol": 97.6, "entropy_at_298_K_J_per_mol_K": 325, "strongest_harmonic_infrared_bands_[cm⁻¹,km/mol]": [[587, 50], [808, 145], [1137, 438], [1195, 218], [2197, 184]], "atoms_Å": "Ge 0.000 0.000 0.000; H 1.182 0.816 0.502; H -0.529 0.531 -1.323; H 0.331 -1.482 -0.081; F -2.568 -0.485 0.991; C -1.467 0.200 1.344; F -1.837 1.484 1.493; F -1.100 -0.246 2.557"}}, {"species": "GeH2(CF3)", "name": "dihydrido(trifluoromethyl)germanium", "formula": "CH2F3Ge", "spin": "doublet", "⟨S²⟩_in_ωB97M-V": 0.751, "starts_relaxed": {"by the learned potential": 24, "by DFT, until clearly higher": 4}, "in_PBE0-D3(BJ)": {"bonds_to_the_centre": [{"ligand": "H", "count": 2, "distances_Å": {"Ge–H": 1.531}, "bond_order": 0.96, "relaxed_force_constant_N_per_m": 261, "ligand's_intrinsic_charge_e": -0.06}, {"ligand": "CF3", "count": 1, "distances_Å": {"Ge–C": 2.012}, "bond_order": 0.86, "relaxed_force_constant_N_per_m": 219, "ligand's_intrinsic_charge_e": -0.23}], "angles_degrees": {"C–Ge–H": [108], "H–Ge–H": [113]}, "centre's_charge_e": {"intrinsic": 0.35, "Bader": 1.07}, "centre's_intrinsic_spin_population": 0.93, "dipole_moment_D": 2.07, "highest_filled_level_eV": -6.98, "orbital_gap_eV": 3.52, "zero_point_energy_kJ_per_mol": 73.4, "entropy_at_298_K_J_per_mol_K": 338, "strongest_harmonic_infrared_bands_[cm⁻¹,km/mol]": [[819, 75], [1126, 224], [1144, 203], [1170, 268], [2147, 114]], "atoms_Å": "Ge 0.000 0.000 0.000; H 1.312 0.754 0.231; H 0.206 -1.495 -0.258; F -2.297 -0.437 1.541; C -1.116 0.185 1.664; F -0.504 -0.344 2.739; F -1.370 1.470 1.953"}}, {"species": "H", "name": "hydrogen atom", "formula": "H", "smiles": "[H]", "spin": "doublet", "⟨S²⟩_in_ωB97M-V": 0.75}], "run_times": ["search over shapes, conformers and spins, with the learned potential OrbMol-v2, 2 runs (7 to 8 atoms): 31 to 33 s each on 4 vCPUs (AMD EPYC).", "PBE0-D3(BJ) relaxations and vibrations, in the DFT code, 3 runs (1 to 8 atoms): 4 to 206 s each on 4 vCPUs (AMD EPYC, Intel Xeon).", "single points in four functionals, with PBE0's charges and bond orders, in the DFT code, 3 runs (1 to 8 atoms): 7 to 45 s each on 4 vCPUs (AMD EPYC, Intel Xeon).", "CCSD(T) in a triple-zeta basis, and MP2 in a quadruple-zeta one, in the DFT code, 2 runs (7 to 8 atoms): 40 to 95 s each on 8 vCPUs (AMD EPYC).", "CCSD(T) in a triple-zeta basis, and MP2 in a quadruple-zeta one, in the DFT code (1 atoms): 2 s on 4 vCPUs (AMD EPYC).", "PBE0-D3(BJ) single points of the two unrelaxed fragments, in the DFT code (7 atoms): 5 s on 4 vCPUs (AMD EPYC)."]}